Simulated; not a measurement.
{"material": "amorphous Ho₀.₆Ge₀.₄O₁.₇ on 4H-SiC", "family": "amorphous insulators on GaN and silicon carbide", "design": {"channel": "4H-SiC", "host": "Ho", "guest": "Ge", "share": 0.4, "nitrogen": 0}, "what": "one cell of amorphous Ho₀.₆Ge₀.₄O₁.₇", "formula": "Ho24Ge16O68", "method": "Quenched from the melt with the learned potential PET-MAD, which also gave the vibrations, and relaxed with its cell in r²SCAN (our DFT code). The gap with vibrations is from one snapshot, so its difference from the gap at rest is noisy. A gap is at Γ. It passes over one filled level for every 20 anions, and up to as many empty ones that are spread over fewer than ten atoms. The optical permittivity is from r²SCAN in VASP.", "check_against_measurements": {"summary": "Barriers for holes were compared with 18 photoemission values from three groups, mostly of simple oxides on GaN. A change of insulator within one group's values was 0.63 eV off, against 1.03 eV for predicting no change, but among the metal oxides alone it was hardly better than predicting no change. Barriers for electrons failed the same check (1.6 eV off, no better than no change), and oxynitrides, the interface's own dipole and the other properties are unchecked.", "properties": {"barrier for holes": {"bar": "missed, with an error in a change of 0.63 eV, where 0.5 was allowed and predicting no change gives 1.03", "least_change_taken_as_resolved": "0.65 eV"}}, "failed": {"barrier for electrons": "an error in a change of 1.63 eV, against a bar of 0.50 and 1.60 for predicting no change"}}, "known_limit": "Against 12 measured cases on GaN and SiC, ten of this method's conduction edges were within about 0.8 eV, as often high as low. MgO's was about 3 eV too low, and that of an oxide of Al and Ti 1.5 eV too high. So a change in the barrier for electrons between insulators was no better than predicting none. Where our DFT code holds a lanthanide's 4f shell in the core, it uses pslibrary's PAW files with an added f projector. That projector was set by agreement with VASP, so a repeat in VASP isn't wholly independent.", "caveats": ["The learned potential treated Ho as Y. DFT has Ho with its 4f shell in the core, so the edges leave out any 4f levels.", "By our own rule, a cell is partly crystallised if its cations' strongest Bragg peak is over half a perfect crystal's. Glassy ones have 0.15 to 0.4 of it, and some lie between.", "The hybrid's gaps of these glasses can miss those of real films by about 2 eV either way. Silica's is 9.9 eV against a measured 8.9 (Afanas'ev and Stesmans, 2000), and MgO's barriers on GaN are 2.3 eV for holes and 0.1 for electrons, against a measured 1.2 and 2.8 (Supardan and colleagues, 2019)."], "quench_ps": 14.1, "partly_crystallised": false, "density_g_cm3": 7.105, "optical_permittivity_zz": 3.54, "gap_ev": {"r2scan": 3.791, "hse06": 4.868, "dielectric_dependent_pbe0": 5.925, "dielectric_dependent_pbe0_with_vibrations": 5.779}, "cations": {"Ge": {"anions_around": 4.312, "median_bond_angstrom": 1.781}, "Ho": {"anions_around": 7.042, "median_bond_angstrom": 2.321}}, "largest_force_left_ev_angstrom": 0.412, "structure_from_learned_potential": {"lattice_angstrom": [[11.578, 0.0, 0.0], [0.0, 11.578, 0.0], [0.0, 0.0, 11.578]], "sites_fractional": [["O", 0.2582, 0.9065, 0.4751], ["Ge", 0.5992, 0.0947, 0.1694], ["O", 0.2788, 0.7734, 0.8547], ["O", 0.6464, 0.979, 0.5386], ["Ho", 0.9642, 0.0136, 0.7091], ["Ge", 0.4676, 0.4731, 0.489], ["O", 0.4349, 0.5848, 0.9382], ["O", 0.1194, 0.0983, 0.5984], ["Ge", 0.349, 0.697, 0.9672], ["O", 0.146, 0.667, 0.5577], ["O", 0.9393, 0.055, 0.1349], ["Ho", 0.7566, 0.4977, 0.4692], ["Ho", 0.9144, 0.1951, 0.9865], ["O", 0.9361, 0.0367, 0.8912], ["O", 0.2569, 0.2159, 0.7796], ["O", 0.6359, 0.4631, 0.0225], ["Ho", 0.8233, 0.8392, 0.5061], ["Ho", 0.2696, 0.2072, 0.9794], ["O", 0.2854, 0.1608, 0.171], ["O", 0.4375, 0.8479, 0.3255], ["O", 0.138, 0.8907, 0.022], ["O", 0.4629, 0.3238, 0.4973], ["O", 0.6037, 0.7275, 0.1813], ["O", 0.225, 0.6605, 0.0534], ["O", 0.1282, 0.9161, 0.7712], ["Ge", 0.1288, 0.9884, 0.4853], ["Ho", 0.965, 0.5937, 0.2459], ["O", 0.8309, 0.8857, 0.6803], ["O", 0.4939, 0.9865, 0.1489], ["O", 0.0964, 0.5428, 0.8324], ["O", 0.6259, 0.1923, 0.6525], ["O", 0.96, 0.7703, 0.8781], ["O", 0.6679, 0.0929, 0.0333], ["Ho", 0.3097, 0.9995, 0.2569], ["Ho", 0.9348, 0.4577, 0.7377], ["Ho", 0.2642, 0.4977, 0.1767], ["O", 0.841, 0.149, 0.6355], ["O", 0.7845, 0.5535, 0.8454], ["O", 0.6289, 0.9761, 0.8034], ["O", 0.4031, 0.6402, 0.2249], ["Ho", 0.4016, 0.2641, 0.3024], ["O", 0.9331, 0.6575, 0.6684], ["Ge", 0.6026, 0.0377, 0.674], ["Ho", 0.1557, 0.4343, 0.4425], ["O", 0.2241, 0.3446, 0.2974], ["O", 0.7943, 0.4887, 0.275], ["O", 0.1506, 0.5905, 0.3163], ["O", 0.9957, 0.3802, 0.2975], ["Ho", 0.8257, 0.4863, 0.0205], ["Ge", 0.0905, 0.4579, 0.9601], ["O", 0.7541, 0.3178, 0.4031], ["Ho", 0.094, 0.7203, 0.7632], ["Ho", 0.4479, 0.9496, 0.4928], ["Ge", 0.1516, 0.7762, 0.1266], ["O", 0.8115, 0.6476, 0.1195], ["O", 0.6965, 0.068, 0.2814], ["Ho", 0.5846, 0.5263, 0.8367], ["Ho", 0.2835, 0.7135, 0.4083], ["O", 0.7654, 0.2604, 0.858], ["Ge", 0.7328, 0.7737, 0.115], ["O", 0.9816, 0.4813, 0.5312], ["O", 0.5531, 0.2363, 0.1822], ["Ho", 0.9321, 0.8969, 0.0153], ["Ho", 0.5742, 0.5216, 0.1993], ["O", 0.9103, 0.678, 0.4218], ["O", 0.5289, 0.3547, 0.8069], ["O", 0.7305, 0.8251, 0.9744], ["Ho", 0.51, 0.993, 0.9504], ["Ge", 0.7571, 0.2546, 0.7082], ["O", 0.6968, 0.6858, 0.5344], ["O", 0.2375, 0.318, 0.573], ["Ge", 0.1551, 0.2353, 0.668], ["O", 0.2388, 0.8193, 0.2379], ["O", 0.0275, 0.5215, 0.0832], ["O", 0.3143, 0.014, 0.9275], ["Ho", 0.4275, 0.2541, 0.6845], ["Ge", 0.5632, 0.6854, 0.6077], ["Ho", 0.6026, 0.2748, 0.9785], ["Ge", 0.002, 0.6325, 0.5336], ["Ge", 0.8484, 0.3328, 0.2762], ["Ge", 0.8476, 0.0294, 0.2517], ["O", 0.1355, 0.0571, 0.3492], ["O", 0.8608, 0.9827, 0.3955], ["O", 0.8952, 0.1791, 0.3111], ["O", 0.579, 0.5116, 0.3933], ["Ge", 0.4588, 0.7785, 0.1951], ["O", 0.4194, 0.8105, 0.0461], ["O", 0.8064, 0.8836, 0.1871], ["Ho", 0.759, 0.1396, 0.4598], ["O", 0.451, 0.0574, 0.654], ["O", 0.427, 0.4174, 0.1935], ["O", 0.5969, 0.7067, 0.7531], ["O", 0.0248, 0.2892, 0.7132], ["Ge", 0.2157, 0.9143, 0.8898], ["O", 0.0195, 0.9007, 0.5422], ["O", 0.0098, 0.7638, 0.1604], ["O", 0.8218, 0.311, 0.1231], ["O", 0.2253, 0.4058, 0.0032], ["Ho", 0.0929, 0.2096, 0.2321], ["O", 0.773, 0.3919, 0.6454], ["O", 0.5232, 0.5336, 0.6213], ["Ho", 0.7875, 0.7498, 0.8014], ["O", 0.4482, 0.7576, 0.5451], ["O", 0.9614, 0.3821, 0.9197], ["O", 0.4578, 0.1718, 0.9401], ["O", 0.3338, 0.5303, 0.4526], ["O", 0.4175, 0.0895, 0.3761], ["O", 0.0893, 0.2134, 0.045]]}, "structure_after_r2scan": {"lattice_angstrom": [[11.193, 0.233, 0.184], [0.233, 11.734, 0.062], [0.184, 0.062, 11.054]], "sites_fractional": [["O", 0.2283, 0.8954, 0.4642], ["Ge", 0.6142, 0.0705, 0.1994], ["O", 0.2975, 0.7895, 0.8293], ["O", 0.5895, 0.9006, 0.5577], ["Ho", 0.9568, 0.0034, 0.7239], ["Ge", 0.4507, 0.4607, 0.5166], ["O", 0.437, 0.5787, 0.9058], ["O", 0.0482, 0.1014, 0.5656], ["Ge", 0.3618, 0.7002, 0.9424], ["O", 0.128, 0.6599, 0.5452], ["O", 0.9127, 0.0502, 0.1269], ["Ho", 0.7297, 0.4928, 0.4892], ["Ho", 0.9242, 0.2007, 0.9911], ["O", 0.977, 0.0497, 0.9019], ["O", 0.2483, 0.1929, 0.7152], ["O", 0.6392, 0.4686, 0.0208], ["Ho", 0.7564, 0.858, 0.4351], ["Ho", 0.2724, 0.207, 0.0072], ["O", 0.3021, 0.1619, 0.1943], ["O", 0.4347, 0.829, 0.3372], ["O", 0.137, 0.8787, 0.9987], ["O", 0.4322, 0.3172, 0.5471], ["O", 0.5971, 0.7091, 0.1758], ["O", 0.2335, 0.6581, 0.0326], ["O", 0.1596, 0.9419, 0.7409], ["Ge", 0.0806, 0.9674, 0.464], ["Ho", 0.9616, 0.5927, 0.247], ["O", 0.7885, 0.9832, 0.5986], ["O", 0.5041, 0.9748, 0.1607], ["O", 0.0947, 0.57, 0.8172], ["O", 0.6439, 0.1627, 0.6542], ["O", 0.9499, 0.8362, 0.8261], ["O", 0.669, 0.0932, 0.0489], ["Ho", 0.3176, 0.99, 0.2817], ["Ho", 0.9431, 0.4807, 0.7153], ["Ho", 0.2808, 0.4936, 0.1524], ["O", 0.8622, 0.1936, 0.7055], ["O", 0.7947, 0.571, 0.8495], ["O", 0.6738, 0.9439, 0.8127], ["O", 0.4009, 0.6253, 0.2272], ["Ho", 0.3977, 0.2579, 0.3381], ["O", 0.9143, 0.6782, 0.6686], ["Ge", 0.637, 0.0015, 0.6708], ["Ho", 0.139, 0.4472, 0.4419], ["O", 0.2381, 0.3707, 0.2832], ["O", 0.7784, 0.489, 0.29], ["O", 0.1513, 0.5973, 0.2984], ["O", 0.9967, 0.3895, 0.3049], ["Ho", 0.8328, 0.4716, 0.013], ["Ge", 0.1016, 0.4679, 0.937], ["O", 0.7683, 0.3141, 0.4339], ["Ho", 0.1022, 0.751, 0.7272], ["Ho", 0.394, 0.9421, 0.5583], ["Ge", 0.1562, 0.77, 0.1144], ["O", 0.8146, 0.6296, 0.1174], ["O", 0.7192, 0.0515, 0.3231], ["Ho", 0.6063, 0.5189, 0.8239], ["Ho", 0.2786, 0.7049, 0.4057], ["O", 0.7625, 0.2891, 0.9073], ["Ge", 0.7374, 0.759, 0.1327], ["O", 0.9392, 0.5259, 0.5001], ["O", 0.5611, 0.208, 0.2305], ["Ho", 0.9336, 0.902, 0.0116], ["Ho", 0.5801, 0.5184, 0.2064], ["O", 0.9069, 0.7302, 0.3927], ["O", 0.5746, 0.3376, 0.7892], ["O", 0.7517, 0.8243, 0.9919], ["Ho", 0.5263, 0.0023, 0.9475], ["Ge", 0.7279, 0.2778, 0.7509], ["O", 0.674, 0.6877, 0.4949], ["O", 0.2033, 0.2514, 0.456], ["Ge", 0.1479, 0.2228, 0.6021], ["O", 0.2552, 0.8159, 0.2179], ["O", 0.0312, 0.5148, 0.0733], ["O", 0.3171, 0.024, 0.9432], ["Ho", 0.4461, 0.2159, 0.7198], ["Ge", 0.5504, 0.7003, 0.5984], ["Ho", 0.5911, 0.2838, 0.0357], ["Ge", 0.9734, 0.6743, 0.519], ["Ge", 0.8474, 0.3417, 0.2932], ["Ge", 0.8764, 0.0515, 0.2752], ["O", 0.1253, 0.0392, 0.3243], ["O", 0.9224, 0.974, 0.4034], ["O", 0.9193, 0.1863, 0.3272], ["O", 0.5548, 0.4619, 0.3948], ["Ge", 0.4471, 0.7679, 0.1941], ["O", 0.4312, 0.8029, 0.0327], ["O", 0.7748, 0.858, 0.2364], ["Ho", 0.8293, 0.1564, 0.5188], ["O", 0.4726, 0.0281, 0.7191], ["O", 0.4514, 0.3928, 0.1563], ["O", 0.6027, 0.7072, 0.745], ["O", 0.0673, 0.3543, 0.6196], ["Ge", 0.2299, 0.9289, 0.8764], ["O", 0.0181, 0.8685, 0.5765], ["O", 0.0068, 0.7617, 0.1448], ["O", 0.8151, 0.3089, 0.1411], ["O", 0.2381, 0.4003, 0.974], ["Ho", 0.1156, 0.2237, 0.2669], ["O", 0.7646, 0.4102, 0.6718], ["O", 0.5366, 0.5386, 0.6189], ["Ho", 0.7771, 0.7575, 0.8063], ["O", 0.4061, 0.7463, 0.566], ["O", 0.983, 0.3802, 0.8906], ["O", 0.4643, 0.1868, 0.9326], ["O", 0.3157, 0.5249, 0.4796], ["O", 0.4013, 0.0759, 0.4233], ["O", 0.0911, 0.222, 0.0737]]}, "run_times": ["r²SCAN and HSE06 on the channel's crystal in our DFT code (8 atoms): 8 s on 16 vCPUs (Intel Xeon).", "melt, quench and vibrations of the glass with PET-MAD, 6 runs (108 atoms): 1,065 to 2,475 s each on 4 vCPUs (AMD EPYC, Intel Xeon).", "r²SCAN relaxation of the glass in our DFT code, 6 runs (108 atoms): 215 to 814 s each on 16 vCPUs (Intel Xeon).", "levels of the glass in our DFT code, once with HSE06 and twice with dielectric-dependent PBE0, 6 runs (108 atoms): 336 to 1,143 s each on 16 vCPUs (AMD EPYC, Intel Xeon).", "melt and quench of the insulator on the channel with PET-MAD, 10 runs (280 atoms): 883 to 1,682 s each on 16 vCPUs (AMD EPYC, Intel Xeon).", "r²SCAN relaxation of the stack in our DFT code, 10 runs (376 atoms): 383 to 910 s each on 16 vCPUs (Intel Xeon)."]}